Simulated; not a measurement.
{"formula": "Ba2SeBr2", "space_group": "R-3m", "property": "effective masses", "method": {"name": "r²SCAN+rVV10 without spin–orbit coupling or phonons, as the bare bands' conductivity masses, averaged over each edge's carriers at 300 K", "program": "The DFT code and BoltzTraP2 26.3.1", "known_error": "We have no test on bands as narrow as its holes', whose masses depend strongly on the functional, and whose real carriers often hop as small polarons, while in our tests the electrons' masses of 12 semiconductors were 8% off HSE06's."}, "notes": ["A carrier's mass is the harmonic mean over directions.", "The distance to the next band is the least at one k-point, among the states within 0.1 eV of the edge.", "Spin–orbit coupling splits a degenerate valence top, and can make the holes' density-of-states mass lighter.", "Coordinates of k are in the reciprocal axes of the conventional cell.", "The remaining notes are on the crystal's structure and ground state.", "The gap in r²SCAN+rVV10 is typically 20 to 30% too narrow, by our tests."], "structure": {"cell": {"a": 4.791, "c": 29.468}, "sites": [["Ba", "6c", 0, 0, 0.3968], ["Se", "3a", 0, 0, 0], ["Br", "6c", 0, 0, 0.2157]], "relaxed_in": "r²SCAN+rVV10", "starting_structure": "a calculated one from the Alexandria database"}, "values": {"electron_mass_mₑ": 0.72, "electron_masses_by_direction_mₑ": {"in the ab plane": 0.58, "along c": 1.4}, "electron_density_of_states_mass_mₑ": 1.8, "effective_density_of_conduction_states_at_300_K_per_cm3": 5.8e+19, "conduction_bottom_at": "zone-boundary point k = (0, 0.5, 1)", "distance_to_the_next_conduction_band_eV": 1.6, "hole_mass_mₑ": 3.7, "hole_masses_by_direction_mₑ": {"in the ab plane": 2.8, "along c": 9.8}, "hole_density_of_states_mass_mₑ": 5.8, "effective_density_of_valence_states_at_300_K_per_cm3": 3.5e+20, "valence_top_at": "Γ", "distance_to_the_next_valence_band_eV": 0.0}, "ground_state": {"method": "r²SCAN+rVV10", "program": "dft", "energy_above_hull_meV_per_atom": 98, "magnetic_order": "none"}, "notes_on_the_results": {"notes": ["Two bands meet at the valence top, to within 5 meV."]}, "run_times": {"this_property": ["r²SCAN+rVV10 single point with band energies, 2 runs (5 atoms, 50 k-points): 8 s (bands at 1 k-point) and 10 s (bands at 42 k-points) on 4 vCPUs (Intel Xeon).", "r²SCAN+rVV10 single point with band energies, 4 runs (5 atoms, 50 k-points): from 7 s (bands at 229 k-points) to 26 s (bands at 320 k-points) on 16 vCPUs, summing to 50 s.", "BoltzTraP2, band interpolation and Boltzmann transport (5 atoms, 4 bands, 484 irreducible k-points): 6 s on 4 vCPUs (AMD EPYC).", "Together these used 15 vCPU-minutes."]}}